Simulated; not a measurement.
{"formula": "P", "space_group": "R-3m", "property": "lattice thermal conductivity", "of": {"temperature_K": 300}, "method": {"name": "the phonons' Boltzmann equation with three-phonon, four-phonon and isotope scattering but none by electrons, and wave-like tunnelling between branches, on forces from r²SCAN+rVV10", "program": "The DFT code, phono3py 4.13 and FourPhonon 1.3, with our own scripts for the force constants", "known_error": "In our test on six metals, against the lattice's part in published calculations that have the electrons' scattering, three came within 15% and three were about 2 to 4 times too high, and four carbides and nitrides that we checked for their high values were 4 to 9 times too high."}, "notes": ["The conductivity is a mean over directions, for the perfect lattice as it is at 0 K, whether or not that survives to this temperature.", "The force constants were fitted to the forces in 86 randomly displaced supercells.", "Across weak bonds the value is the least sure: in three layered crystals, other random supercells moved it by 11 to 24%, and the ratio of the best direction to the worst by up to 37%.", "The strongest bonds set the cubic forces' share, which says little of a loosely held atom.", "The carriers' medians are weighted by the heat that each mode carries, and that of the free path needn't be the product of the other two. These medians follow whichever modes still carry the heat, so more scattering can raise them.", "The carriers' speed along a direction is only its part that way, and the figures that name no direction are of the mean.", "Branches are counted from the lowest at each wavevector.", "The phonons' mesh has 11,907 wavevectors, and a listed mode's share of the heat is that of all its equivalent wavevectors together. The modes nearest Γ also stand for the longer waves that the mesh misses, so their shares, and those of the lowest frequencies, depend on the mesh.", "Tunnelling between branches is in the conductivity, and is left out of the shares of the heat and of the medians.", "The grains' walls are taken to scatter every phonon. The values by axis within one grain have the bulk crystal's tunnelling.", "The heat capacity and the diffusivity too are the vibrations' alone.", "The supercells' electrons are smeared by 0.2 eV, which weakens any anomaly that comes from the Fermi surface.", "Wavevectors q are in the reciprocal axes of the conventional cell."], "structure": {"cell": {"a": 3.461, "c": 9.131}, "sites": [["P", "6c", 0, 0, 0.2292]], "relaxed_in": "r²SCAN+rVV10", "starting_structure": "a calculated one from the Materials Project"}, "values": {"conductivity_W_per_m_K": 25, "conductivity_by_axis_W_per_m_K": {"a": 32, "b": 32, "c": 10}, "isotopically_pure_conductivity_W_per_m_K": 25, "conductivity_in_100_nm_grains_W_per_m_K": 19, "conductivity_by_axis_within_one_100_nm_grain_W_per_m_K": {"a": 24, "b": 24, "c": 6.9}, "frequency_below_which_heat_is_carried_in_100_nm_grains_cm-1": {"50%": 157, "90%": 309}, "percent_of_heat_by_the_lowest_three_branches_in_100_nm_grains": 88, "lattice_thermal_diffusivity_mm2_per_s": 11, "isochoric_heat_capacity_MJ_per_m3_K": 2.28, "heat_carriers": {"median_free_path_nm": 28, "median_speed_km_per_s": 3.5, "median_lifetime_ps": 7.0, "percent_of_heat_capacity_that_carries_half_the_heat": 7.3}, "heat_carriers_along_the_best_direction": {"median_speed_km_per_s": 2.9, "median_lifetime_ps": 6.7, "percent_of_heat_capacity_that_carries_half_the_heat": 5.0}, "heat_carriers_along_the_worst_direction": {"median_speed_km_per_s": 2.3, "median_lifetime_ps": 9.7, "percent_of_heat_capacity_that_carries_half_the_heat": 1.4}, "frequency_below_which_heat_is_carried_cm-1": {"50%": 145, "90%": 244}, "percent_of_heat_by_frequency_cm-1": {"0 to 50": 8, "50 to 100": 17, "100 to 150": 28, "150 to 200": 24, "200 to 250": 13, "250 to 300": 1, "300 to 350": 5, "over 350": 3}, "percent_of_heat_by_branch": {"1": 28, "2": 35, "3": 28, "4": 3, "5": 3, "6": 3}, "modes_that_carry_the_most_heat": [{"branch": 3, "at": "q = (1/21, 0, 0)", "equivalent_wavevectors": 6, "frequency_cm-1": 42, "speed_km_per_s": 8.2, "lifetime_ps": 26, "percent_of_heat": 1.0}, {"branch": 3, "at": "q = (1/21, 0, 1/9)", "equivalent_wavevectors": 6, "frequency_cm-1": 44, "speed_km_per_s": 6.8, "lifetime_ps": 48, "percent_of_heat": 1.0}, {"branch": 2, "at": "q = (1/21, 0, 0)", "equivalent_wavevectors": 6, "frequency_cm-1": 26, "speed_km_per_s": 5.1, "lifetime_ps": 52, "percent_of_heat": 0.8}, {"branch": 1, "at": "q = (0, 0, 1/9)", "equivalent_wavevectors": 2, "frequency_cm-1": 18, "speed_km_per_s": 4.3, "lifetime_ps": 240, "percent_of_heat": 0.7}, {"branch": 3, "at": "q = (0, 1/21, 1/9)", "equivalent_wavevectors": 6, "frequency_cm-1": 55, "speed_km_per_s": 8.2, "lifetime_ps": 18, "percent_of_heat": 0.6}, {"branch": 3, "at": "q = (1/21, 1/21, 1/9)", "equivalent_wavevectors": 12, "frequency_cm-1": 78, "speed_km_per_s": 7.8, "lifetime_ps": 10, "percent_of_heat": 0.5}, {"branch": 3, "at": "q = (1/21, 0, 2/9)", "equivalent_wavevectors": 6, "frequency_cm-1": 59, "speed_km_per_s": 6.3, "lifetime_ps": 29, "percent_of_heat": 0.4}, {"branch": 1, "at": "q = (1/21, 1/21, 1/9)", "equivalent_wavevectors": 12, "frequency_cm-1": 40, "speed_km_per_s": 4.5, "lifetime_ps": 27, "percent_of_heat": 0.4}], "heat_capacity_weighted_anharmonic_linewidth_percent_of_frequency": 0.77, "cubic_forces_at_classical_thermal_displacements_percent_of_harmonic": 16, "four_phonon_percent_of_heat_carrying_phonons_scattering": 7, "tunnelling_percent_of_conductivity": 1}, "measured": ["Measured on P (white phosphorus, I-43m): thermal conductivity 0.235 W/(m K) (300 K).", "Measured on P (P4): thermal conductivity 0.235 W/(m K) (300 K).", "Measured on P (Cmce): thermal conductivity 28 W/(m K) (along c, 300 K, beam-offset time-domain thermoreflectance).", "Measured on P (white (alpha, bcc), I-43m): thermal conductivity 0.00235 W/(cm K) (300 K, recommended value).", "Measured on P (white, I-43m): thermal conductivity 0.23617 W/(m K) (298 K).", "Measured on P (Cmce): thermal conductivity 34 W/(m K) (along c, 295 K, time-domain thermoreflectance).", "Measured on P (white, I-43m): thermal conductivity 0.236 W/(m K) (298 K)."], "ground_state": {"method": "r²SCAN+rVV10", "program": "dft", "energy_above_hull_meV_per_atom": 59, "magnetic_order": "none"}, "notes_on_the_results": {"notes": ["In r²SCAN+rVV10 the crystal has no gap, or one of under 0.1 eV. Heat that electrons carry, which is most of a good metal's, is left out, and so is their scattering of phonons. In our test, InAs, InSb and black phosphorus, whose calculated gaps are under 0.1 eV, came within 13% of their measured conductivities. Cu, TiC and θ-TaN came within 15% of the lattice's part in published calculations that have that scattering, but W was 4 times as high. Al was about 2 to 3.5 times as high as published even without it. TiN, HfN, TaC and NbC, which were checked for their high values, were 4 to 9 times as high as published lattice parts.", "The conductivity would be 10% higher without four-phonon scattering, and 11% lower in the relaxation-time approximation.", "Our own correction for the longest sound waves, which phono3py's mesh samples poorly, gives 3% of the conductivity.", "By the fitted force constants, the lowest optical mode at Γ is 276 cm⁻¹, moving the atoms mostly perpendicular to c; and the lowest mode of the waves that double the cell, at q = (0, 0, 3/2), is 152 cm⁻¹, moving the atoms mostly perpendicular to c.", "A separate calculation of its harmonic spectrum, by frozen waves, found no imaginary mode at its own wavevectors.", "The remaining notes are on the crystal's structure and ground state.", "The crystal lies 59 meV per atom above another structure of this formula, in space group P2/c."]}, "run_times": {"this_property": ["Drawing of randomly displaced supercells: 1 s on 4 vCPUs (AMD EPYC).", "r²SCAN+rVV10 single point, 90 runs: from 4 s (16 atoms, 56 k-points) to 24 s (30 atoms, 120 k-points) on 16 vCPUs (AMD EPYC), summing to 13 min.", "phono3py and FourPhonon, phonon Boltzmann transport with three-phonon scattering and randomly sampled four-phonon processes, after a fit of force constants to given forces (2 atoms, 11,907 three-phonon q-points): 7.9 min on 16 vCPUs (Intel Xeon).", "Together these used 5.5 vCPU-hours."]}}